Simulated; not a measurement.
{"material": "amorphous Si₀.₅Y₀.₅O₁.₅N₀.₁₇ on GaN", "family": "amorphous insulators on GaN and silicon carbide", "design": {"channel": "GaN", "host": "Si", "guest": "Y", "share": 0.5, "nitrogen": 0.1}, "what": "one periodic stack of amorphous Si₀.₅Y₀.₅O₁.₅N₀.₁₇ and GaN(0001), with two interfaces", "formula": "Ga120Y22H18N128O74Si22", "method": "Quenched from the melt with the learned potential PET-MAD, and partly relaxed in r²SCAN with the channel's inner planes held. The barriers use this stack's line-up, HSE06 edges for the channel, and dielectric-dependent PBE0 edges for the vibrating glass. The channel is two mirrored halves, whose backs are capped with hydrogen and face each other across a gap.", "check_against_measurements": {"summary": "Barriers for holes were compared with 18 photoemission values from three groups, mostly of simple oxides on GaN. A change of insulator within one group's values was 0.63 eV off, against 1.03 eV for predicting no change, but among the metal oxides alone it was hardly better than predicting no change. Barriers for electrons failed the same check (1.6 eV off, no better than no change), and oxynitrides, the interface's own dipole and the other properties are unchecked.", "properties": {"barrier for holes": {"bar": "missed, with an error in a change of 0.63 eV, where 0.5 was allowed and predicting no change gives 1.03", "least_change_taken_as_resolved": "0.65 eV"}}, "failed": {"barrier for electrons": "an error in a change of 1.63 eV, against a bar of 0.50 and 1.60 for predicting no change"}}, "known_limit": "Against 12 measured cases on GaN and SiC, ten of this method's conduction edges were within about 0.8 eV, as often high as low. MgO's was about 3 eV too low, and that of an oxide of Al and Ti 1.5 eV too high. So a change in the barrier for electrons between insulators was no better than predicting none.", "caveats": ["By our own rule, a cell is partly crystallised if its cations' strongest Bragg peak is over half a perfect crystal's. Glassy ones have 0.15 to 0.4 of it, and some lie between.", "The hybrid's gaps of these glasses can miss those of real films by about 2 eV either way. Silica's is 9.9 eV against a measured 8.9 (Afanas'ev and Stesmans, 2000), and MgO's barriers on GaN are 2.3 eV for holes and 0.1 for electrons, against a measured 1.2 and 2.8 (Supardan and colleagues, 2019)."], "against_photoemission": "This very pair wasn't compared. In the check's SiO₂ on GaN, the barrier for holes is within 0.1 eV of the median of 2 series of measurements (whose values span 1.2 eV). Nitrogen moves the valence edge, and this design may miss by another amount.", "quench_ps": 13.8, "partly_crystallised": false, "strongest_bragg_peak_of_the_cations": 0.221, "barriers_ev": {"electrons": 2.902, "holes": 0.449}, "r2scan_gap_at_one_k_point_ev": 1.272, "largest_force_left_ev_angstrom": 0.134, "structure_from_learned_potential": {"lattice_angstrom": [[9.567, 5.524, 0.0], [-9.567, 5.524, 0.0], [0.0, 0.0, 46.885]], "sites_fractional": [["Ga", 0.9982, 0.5001, 0.5991], ["Ga", 0.167, 0.8369, 0.5969], ["Ga", 0.9969, 0.0028, 0.598], ["Ga", 0.1609, 0.332, 0.5987], ["Ga", 0.3322, 0.6707, 0.5914], ["Ga", 0.3355, 0.1607, 0.5995], ["Ga", 0.4979, 0.4984, 0.5977], ["Ga", 0.6655, 0.8336, 0.5968], ["Ga", 0.4964, 0.9991, 0.598], ["Ga", 0.6625, 0.3325, 0.6011], ["Ga", 0.8408, 0.6659, 0.5973], ["Ga", 0.8183, 0.1547, 0.6012], ["N", 0.1643, 0.6667, 0.5832], ["N", 0.3323, 0.9989, 0.583], ["N", 0.1702, 0.1696, 0.5864], ["N", 0.3299, 0.4997, 0.5849], ["N", 0.5005, 0.833, 0.5829], ["N", 0.4944, 0.3321, 0.5851], ["N", 0.6685, 0.6647, 0.5864], ["N", 0.8289, 0.9987, 0.5837], ["N", 0.6617, 0.1675, 0.5849], ["N", 0.8324, 0.497, 0.5848], ["N", 0.9993, 0.8374, 0.584], ["N", 0.9912, 0.3265, 0.5873], ["Ga", 0.1649, 0.6667, 0.5418], ["Ga", 0.3336, 0.0002, 0.5424], ["Ga", 0.1682, 0.167, 0.5437], ["Ga", 0.3329, 0.4986, 0.5423], ["Ga", 0.5014, 0.8352, 0.5416], ["Ga", 0.4995, 0.3321, 0.5435], ["Ga", 0.6674, 0.6666, 0.5432], ["Ga", 0.8331, 0.0008, 0.5428], ["Ga", 0.6665, 0.1675, 0.5437], ["Ga", 0.8325, 0.4985, 0.5433], ["Ga", 0.0001, 0.8344, 0.5427], ["Ga", 0.9976, 0.3317, 0.5441], ["N", 0.0, 0.5, 0.5294], ["N", 0.1667, 0.8333, 0.5294], ["N", 0.0, 0.0, 0.5294], ["N", 0.1667, 0.3333, 0.5294], ["N", 0.3333, 0.6667, 0.5294], ["N", 0.3333, 0.1667, 0.5294], ["N", 0.5, 0.5, 0.5294], ["N", 0.6667, 0.8333, 0.5294], ["N", 0.5, 0.0, 0.5294], ["N", 0.6667, 0.3333, 0.5294], ["N", 0.8333, 0.6667, 0.5294], ["N", 0.8333, 0.1667, 0.5294], ["Ga", 0.0, 0.5, 0.4876], ["Ga", 0.1667, 0.8333, 0.4876], ["Ga", 0.0, 0.0, 0.4876], ["Ga", 0.1667, 0.3333, 0.4876], ["Ga", 0.3333, 0.6667, 0.4876], ["Ga", 0.3333, 0.1667, 0.4876], ["Ga", 0.5, 0.5, 0.4876], ["Ga", 0.6667, 0.8333, 0.4876], ["Ga", 0.5, 0.0, 0.4876], ["Ga", 0.6667, 0.3333, 0.4876], ["Ga", 0.8333, 0.6667, 0.4876], ["Ga", 0.8333, 0.1667, 0.4876], ["N", 0.1667, 0.6667, 0.474], ["N", 0.3333, 1.0, 0.474], ["N", 0.1667, 0.1667, 0.474], ["N", 0.3333, 0.5, 0.474], ["N", 0.5, 0.8333, 0.474], ["N", 0.5, 0.3333, 0.474], ["N", 0.6667, 0.6667, 0.474], ["N", 0.8333, 1.0, 0.474], ["N", 0.6667, 0.1667, 0.474], ["N", 0.8333, 0.5, 0.474], ["N", 0.0, 0.8333, 0.474], ["N", 1.0, 0.3333, 0.474], ["Ga", 0.1667, 0.6667, 0.4323], ["Ga", 0.3333, 1.0, 0.4323], ["Ga", 0.1667, 0.1667, 0.4323], ["Ga", 0.3333, 0.5, 0.4323], ["Ga", 0.5, 0.8333, 0.4323], ["Ga", 0.5, 0.3333, 0.4323], ["Ga", 0.6667, 0.6667, 0.4323], ["Ga", 0.8333, 1.0, 0.4323], ["Ga", 0.6667, 0.1667, 0.4323], ["Ga", 0.8333, 0.5, 0.4323], ["Ga", 0.0, 0.8333, 0.4323], ["Ga", 1.0, 0.3333, 0.4323], ["N", 0.0, 0.5, 0.4186], ["N", 0.1667, 0.8333, 0.4186], ["N", 0.0, 0.0, 0.4186], ["N", 0.1667, 0.3333, 0.4186], ["N", 0.3333, 0.6667, 0.4186], ["N", 0.3333, 0.1667, 0.4186], ["N", 0.5, 0.5, 0.4186], ["N", 0.6667, 0.8333, 0.4186], ["N", 0.5, 0.0, 0.4186], ["N", 0.6667, 0.3333, 0.4186], ["N", 0.8333, 0.6667, 0.4186], ["N", 0.8333, 0.1667, 0.4186], ["Ga", 0.0, 0.5, 0.3769], ["Ga", 0.1667, 0.8333, 0.3769], ["Ga", 0.0, 0.0, 0.3769], ["Ga", 0.1667, 0.3333, 0.3769], ["Ga", 0.3333, 0.6667, 0.3769], ["Ga", 0.3333, 0.1667, 0.3769], ["Ga", 0.5, 0.5, 0.3769], ["Ga", 0.6667, 0.8333, 0.3769], ["Ga", 0.5, 0.0, 0.3769], ["Ga", 0.6667, 0.3333, 0.3769], ["Ga", 0.8333, 0.6667, 0.3769], ["Ga", 0.8333, 0.1667, 0.3769], ["N", 0.1667, 0.6667, 0.3632], ["N", 0.3333, 1.0, 0.3632], ["N", 0.1667, 0.1667, 0.3632], ["N", 0.3333, 0.5, 0.3632], ["N", 0.5, 0.8333, 0.3632], ["N", 0.5, 0.3333, 0.3632], ["N", 0.6667, 0.6667, 0.3632], ["N", 0.8333, 1.0, 0.3632], ["N", 0.6667, 0.1667, 0.3632], ["N", 0.8333, 0.5, 0.3632], ["N", 0.0, 0.8333, 0.3632], ["N", 1.0, 0.3333, 0.3632], ["H", 0.3333, 1.0, 0.3415], ["H", 0.1667, 0.1667, 0.3415], ["H", 0.3333, 0.5, 0.3415], ["H", 0.5, 0.8333, 0.3415], ["H", 0.6667, 0.6667, 0.3415], ["H", 0.6667, 0.1667, 0.3415], ["H", 0.8333, 0.5, 0.3415], ["H", 0.0, 0.8333, 0.3415], ["H", 1.0, 0.3333, 0.3415], ["Ga", 0.0107, 0.5073, 0.0003], ["Ga", 0.1752, 0.8366, 0.9992], ["Ga", 0.0045, 0.0033, 0.0029], ["Ga", 0.1704, 0.3351, 0.0002], ["Ga", 0.3402, 0.6677, 0.0036], ["Ga", 0.3323, 0.1695, 0.0008], ["Ga", 0.5073, 0.4998, 0.999], ["Ga", 0.6713, 0.8323, 0.0019], ["Ga", 0.5068, 0.001, 0.9993], ["Ga", 0.665, 0.3278, 0.0002], ["Ga", 0.8405, 0.6752, 0.0006], ["Ga", 0.8394, 0.1737, 0.9996], ["N", 0.1729, 0.671, 0.015], ["N", 0.339, 0.0043, 0.0127], ["N", 0.1701, 0.1713, 0.0154], ["N", 0.3387, 0.4986, 0.0136], ["N", 0.5066, 0.8357, 0.0144], ["N", 0.5007, 0.3323, 0.0141], ["N", 0.6719, 0.6671, 0.0145], ["N", 0.8352, 0.0033, 0.0138], ["N", 0.6714, 0.1672, 0.0143], ["N", 0.8378, 0.5028, 0.0112], ["N", 0.0086, 0.8362, 0.0139], ["N", 0.0064, 0.3395, 0.0135], ["Ga", 0.1669, 0.6673, 0.056], ["Ga", 0.3341, 0.0007, 0.0548], ["Ga", 0.1678, 0.1677, 0.0563], ["Ga", 0.3341, 0.4988, 0.0554], ["Ga", 0.5015, 0.8346, 0.0559], ["Ga", 0.4999, 0.3333, 0.0554], ["Ga", 0.667, 0.6663, 0.0558], ["Ga", 0.8333, 0.0008, 0.0556], ["Ga", 0.6672, 0.1665, 0.0554], ["Ga", 0.8337, 0.5001, 0.0547], ["Ga", 0.0016, 0.8335, 0.0556], ["Ga", 0.0009, 0.334, 0.0553], ["N", 0.0, 0.5, 0.069], ["N", 0.1667, 0.8333, 0.069], ["N", 0.0, 0.0, 0.069], ["N", 0.1667, 0.3333, 0.069], ["N", 0.3333, 0.6667, 0.069], ["N", 0.3333, 0.1667, 0.069], ["N", 0.5, 0.5, 0.069], ["N", 0.6667, 0.8333, 0.069], ["N", 0.5, 0.0, 0.069], ["N", 0.6667, 0.3333, 0.069], ["N", 0.8333, 0.6667, 0.069], ["N", 0.8333, 0.1667, 0.069], ["Ga", 0.0, 0.5, 0.1108], ["Ga", 0.1667, 0.8333, 0.1108], ["Ga", 0.0, 0.0, 0.1108], ["Ga", 0.1667, 0.3333, 0.1108], ["Ga", 0.3333, 0.6667, 0.1108], ["Ga", 0.3333, 0.1667, 0.1108], ["Ga", 0.5, 0.5, 0.1108], ["Ga", 0.6667, 0.8333, 0.1108], ["Ga", 0.5, 0.0, 0.1108], ["Ga", 0.6667, 0.3333, 0.1108], ["Ga", 0.8333, 0.6667, 0.1108], ["Ga", 0.8333, 0.1667, 0.1108], ["N", 0.1667, 0.6667, 0.1244], ["N", 0.3333, 1.0, 0.1244], ["N", 0.1667, 0.1667, 0.1244], ["N", 0.3333, 0.5, 0.1244], ["N", 0.5, 0.8333, 0.1244], ["N", 0.5, 0.3333, 0.1244], ["N", 0.6667, 0.6667, 0.1244], ["N", 0.8333, 1.0, 0.1244], ["N", 0.6667, 0.1667, 0.1244], ["N", 0.8333, 0.5, 0.1244], ["N", 0.0, 0.8333, 0.1244], ["N", 1.0, 0.3333, 0.1244], ["Ga", 0.1667, 0.6667, 0.1662], ["Ga", 0.3333, 1.0, 0.1662], ["Ga", 0.1667, 0.1667, 0.1662], ["Ga", 0.3333, 0.5, 0.1662], ["Ga", 0.5, 0.8333, 0.1662], ["Ga", 0.5, 0.3333, 0.1662], ["Ga", 0.6667, 0.6667, 0.1662], ["Ga", 0.8333, 1.0, 0.1662], ["Ga", 0.6667, 0.1667, 0.1662], ["Ga", 0.8333, 0.5, 0.1662], ["Ga", 0.0, 0.8333, 0.1662], ["Ga", 1.0, 0.3333, 0.1662], ["N", 0.0, 0.5, 0.1798], ["N", 0.1667, 0.8333, 0.1798], ["N", 0.0, 0.0, 0.1798], ["N", 0.1667, 0.3333, 0.1798], ["N", 0.3333, 0.6667, 0.1798], ["N", 0.3333, 0.1667, 0.1798], ["N", 0.5, 0.5, 0.1798], ["N", 0.6667, 0.8333, 0.1798], ["N", 0.5, 0.0, 0.1798], ["N", 0.6667, 0.3333, 0.1798], ["N", 0.8333, 0.6667, 0.1798], ["N", 0.8333, 0.1667, 0.1798], ["Ga", 0.0, 0.5, 0.2216], ["Ga", 0.1667, 0.8333, 0.2216], ["Ga", 0.0, 0.0, 0.2216], ["Ga", 0.1667, 0.3333, 0.2216], ["Ga", 0.3333, 0.6667, 0.2216], ["Ga", 0.3333, 0.1667, 0.2216], ["Ga", 0.5, 0.5, 0.2216], ["Ga", 0.6667, 0.8333, 0.2216], ["Ga", 0.5, 0.0, 0.2216], ["Ga", 0.6667, 0.3333, 0.2216], ["Ga", 0.8333, 0.6667, 0.2216], ["Ga", 0.8333, 0.1667, 0.2216], ["N", 0.1667, 0.6667, 0.2352], ["N", 0.3333, 1.0, 0.2352], ["N", 0.1667, 0.1667, 0.2352], ["N", 0.3333, 0.5, 0.2352], ["N", 0.5, 0.8333, 0.2352], ["N", 0.5, 0.3333, 0.2352], ["N", 0.6667, 0.6667, 0.2352], ["N", 0.8333, 1.0, 0.2352], ["N", 0.6667, 0.1667, 0.2352], ["N", 0.8333, 0.5, 0.2352], ["N", 0.0, 0.8333, 0.2352], ["N", 1.0, 0.3333, 0.2352], ["H", 0.3333, 1.0, 0.257], ["H", 0.1667, 0.1667, 0.257], ["H", 0.3333, 0.5, 0.257], ["H", 0.5, 0.8333, 0.257], ["H", 0.6667, 0.6667, 0.257], ["H", 0.6667, 0.1667, 0.257], ["H", 0.8333, 0.5, 0.257], ["H", 0.0, 0.8333, 0.257], ["H", 1.0, 0.3333, 0.257], ["O", 0.481, 0.5142, 0.638], ["O", 0.6155, 0.4693, 0.7406], ["O", 0.3871, 0.6901, 0.7364], ["O", 0.636, 0.0069, 0.7389], ["O", 0.0191, 0.0211, 0.9646], ["Si", 0.1314, 0.4987, 0.6571], ["O", 0.9495, 0.1359, 0.6882], ["O", 0.7486, 0.1015, 0.6377], ["O", 0.2044, 0.8179, 0.9605], ["O", 0.0671, 0.6281, 0.765], ["O", 0.0361, 0.7001, 0.685], ["Si", 0.3658, 0.1237, 0.8662], ["N", 0.1699, 0.8422, 0.6369], ["O", 0.9838, 0.0463, 0.866], ["Si", 0.155, 0.7979, 0.7744], ["O", 0.8705, 0.9092, 0.7576], ["Y", 0.4912, 0.3045, 0.6701], ["Si", 0.9558, 0.0633, 0.7738], ["Y", 0.4749, 0.6284, 0.9323], ["O", 0.2686, 0.0382, 0.8399], ["Si", 0.6159, 0.3187, 0.7369], ["O", 0.4668, 0.3709, 0.8038], ["O", 0.6928, 0.6052, 0.8142], ["O", 0.3384, 0.6664, 0.9641], ["O", 0.884, 0.6846, 0.6372], ["O", 0.6802, 0.9267, 0.8424], ["O", 0.0697, 0.4259, 0.7435], ["O", 0.9549, 0.3932, 0.7932], ["Si", 0.4895, 0.4097, 0.8843], ["Y", 0.434, 0.8881, 0.7193], ["O", 0.8332, 0.06, 0.7959], ["O", 0.8606, 0.6552, 0.7306], ["Y", 0.5924, 0.2595, 0.8153], ["Si", 0.211, 0.683, 0.9494], ["O", 0.608, 0.0586, 0.8038], ["O", 0.5147, 0.2295, 0.7116], ["Y", 0.784, 0.9622, 0.7159], ["O", 0.5473, 0.3446, 0.9086], ["O", 0.6068, 0.9294, 0.6842], ["Si", 0.3775, 0.5774, 0.7605], ["O", 0.1803, 0.3868, 0.6392], ["O", 0.7774, 0.3525, 0.7331], ["O", 0.5689, 0.2374, 0.7675], ["Y", 0.998, 0.3565, 0.9303], ["Y", 0.299, 0.228, 0.7697], ["O", 0.8553, 0.9212, 0.9205], ["O", 0.675, 0.717, 0.7106], ["O", 0.5918, 0.0849, 0.9072], ["O", 0.444, 0.5728, 0.8331], ["Y", 0.7972, 0.7043, 0.7723], ["Y", 0.4073, 0.8699, 0.8906], ["Si", 0.0317, 0.6951, 0.6506], ["Si", 0.1466, 0.1557, 0.9496], ["Si", 0.023, 0.1637, 0.8907], ["O", 0.3509, 0.7443, 0.8542], ["Y", 0.0608, 0.9596, 0.8287], ["O", 0.2943, 0.162, 0.96], ["O", 0.8732, 0.1542, 0.902], ["O", 0.6817, 0.5172, 0.6853], ["Si", 0.7654, 0.5802, 0.8434], ["O", 0.6801, 0.8178, 0.9613], ["N", 0.0982, 0.1079, 0.793], ["Si", 0.7047, 0.5893, 0.7161], ["O", 0.8517, 0.4147, 0.9129], ["O", 0.3313, 0.0324, 0.8953], ["O", 0.8538, 0.1983, 0.9608], ["Si", 0.7383, 0.0651, 0.8228], ["N", 0.4663, 0.9492, 0.6371], ["O", 0.57, 0.8232, 0.9052], ["O", 0.909, 0.8929, 0.6819], ["Si", 0.5184, 0.5383, 0.8073], ["Si", 0.9202, 0.3972, 0.8283], ["Si", 0.0043, 0.0537, 0.6677], ["O", 0.2167, 0.8735, 0.7431], ["O", 0.6411, 0.8298, 0.6366], ["Y", 0.7056, 0.0153, 0.935], ["O", 0.158, 0.3054, 0.9601], ["Y", 0.7254, 0.4896, 0.9355], ["N", 0.8018, 0.4539, 0.8345], ["O", 0.3592, 0.1219, 0.638], ["O", 0.318, 0.4154, 0.7484], ["Y", 0.464, 0.1398, 0.936], ["O", 0.8524, 0.7082, 0.9603], ["N", 0.8133, 0.2252, 0.8376], ["O", 0.9733, 0.0448, 0.6342], ["O", 0.073, 0.4408, 0.6881], ["O", 0.5339, 0.5127, 0.9608], ["N", 0.261, 0.5642, 0.7875], ["Y", 0.7574, 0.8422, 0.878], ["O", 0.3265, 0.9585, 0.6851], ["Y", 0.1379, 0.2959, 0.7156], ["O", 0.5224, 0.0029, 0.9607], ["Y", 0.7353, 0.2553, 0.8809], ["O", 0.1628, 0.1028, 0.6757], ["Si", 0.3294, 0.9649, 0.6502], ["O", 0.5277, 0.1721, 0.857], ["O", 0.179, 0.1291, 0.7326], ["Y", 0.7618, 0.1822, 0.7639], ["Y", 0.1327, 0.9433, 0.7072], ["O", 0.1187, 0.144, 0.9157], ["O", 0.3658, 0.2729, 0.8681], ["O", 0.025, 0.809, 0.7898], ["O", 0.3071, 0.6089, 0.6598], ["Si", 0.7887, 0.7882, 0.9412], ["Si", 0.3429, 0.4813, 0.6564], ["O", 0.6347, 0.3081, 0.962], ["Y", 0.4253, 0.773, 0.8108], ["O", 0.3431, 0.397, 0.6837], ["Si", 0.6162, 0.96, 0.6502], ["O", 0.0641, 0.5405, 0.9603], ["O", 0.1104, 0.334, 0.8877], ["O", 0.6304, 0.5089, 0.8654], ["O", 0.2854, 0.8405, 0.7948], ["O", 0.2474, 0.6773, 0.9159], ["O", 0.4177, 0.4993, 0.8941], ["O", 0.6976, 0.6668, 0.9171], ["N", 0.5359, 0.6417, 0.7788], ["O", 0.9383, 0.1528, 0.7473], ["Si", 0.1004, 0.5007, 0.7746], ["O", 0.64, 0.3506, 0.638], ["Y", 0.9793, 0.5345, 0.7191], ["Y", 0.725, 0.7126, 0.6621], ["Y", 0.2595, 0.5154, 0.8603], ["O", 0.0667, 0.4849, 0.8435], ["O", 0.8685, 0.7421, 0.8532], ["N", 0.0359, 0.5478, 0.6381]]}, "structure_after_r2scan": {"lattice_angstrom": [[9.567, 5.524, 0.0], [-9.567, 5.524, 0.0], [0.0, 0.0, 46.885]], "sites_fractional": [["Ga", 0.9976, 0.4994, 0.599], ["Ga", 0.1668, 0.8358, 0.5969], ["Ga", 0.9959, 0.0006, 0.5982], ["Ga", 0.1601, 0.3308, 0.5985], ["Ga", 0.3323, 0.6702, 0.5923], ["Ga", 0.3358, 0.1587, 0.5996], ["Ga", 0.4965, 0.496, 0.5977], ["Ga", 0.6655, 0.8322, 0.5968], ["Ga", 0.4961, 0.9977, 0.5981], ["Ga", 0.6619, 0.3318, 0.6014], ["Ga", 0.8401, 0.6649, 0.5978], ["Ga", 0.8178, 0.1531, 0.6013], ["N", 0.1644, 0.6658, 0.5832], ["N", 0.3323, 0.9975, 0.5828], ["N", 0.1696, 0.1682, 0.5866], ["N", 0.3291, 0.499, 0.5848], ["N", 0.5006, 0.8318, 0.5829], ["N", 0.4938, 0.3305, 0.5849], ["N", 0.6678, 0.663, 0.5863], ["N", 0.8291, 0.9979, 0.5836], ["N", 0.6615, 0.1668, 0.585], ["N", 0.8319, 0.4966, 0.5848], ["N", 0.9989, 0.836, 0.584], ["N", 0.9907, 0.3256, 0.587], ["Ga", 0.1652, 0.6667, 0.542], ["Ga", 0.3338, 0.0002, 0.5424], ["Ga", 0.1681, 0.1668, 0.5439], ["Ga", 0.3328, 0.4988, 0.5425], ["Ga", 0.5012, 0.8349, 0.5418], ["Ga", 0.4995, 0.3319, 0.5436], ["Ga", 0.6675, 0.6664, 0.5435], ["Ga", 0.8331, 0.0008, 0.5429], ["Ga", 0.6665, 0.1675, 0.5439], ["Ga", 0.8323, 0.4986, 0.5435], ["Ga", 0.9998, 0.8342, 0.5428], ["Ga", 0.9973, 0.3315, 0.5442], ["N", 0.0, 0.5, 0.5294], ["N", 0.1667, 0.8333, 0.5294], ["N", 0.0, 0.0, 0.5294], ["N", 0.1667, 0.3333, 0.5294], ["N", 0.3333, 0.6667, 0.5294], ["N", 0.3333, 0.1667, 0.5294], ["N", 0.5, 0.5, 0.5294], ["N", 0.6667, 0.8333, 0.5294], ["N", 0.5, 0.0, 0.5294], ["N", 0.6667, 0.3333, 0.5294], ["N", 0.8333, 0.6667, 0.5294], ["N", 0.8333, 0.1667, 0.5294], ["Ga", 0.0, 0.5, 0.4876], ["Ga", 0.1667, 0.8333, 0.4876], ["Ga", 0.0, 0.0, 0.4876], ["Ga", 0.1667, 0.3333, 0.4876], ["Ga", 0.3333, 0.6667, 0.4876], ["Ga", 0.3333, 0.1667, 0.4876], ["Ga", 0.5, 0.5, 0.4876], ["Ga", 0.6667, 0.8333, 0.4876], ["Ga", 0.5, 0.0, 0.4876], ["Ga", 0.6667, 0.3333, 0.4876], ["Ga", 0.8333, 0.6667, 0.4876], ["Ga", 0.8333, 0.1667, 0.4876], ["N", 0.1667, 0.6667, 0.474], ["N", 0.3333, 1.0, 0.474], ["N", 0.1667, 0.1667, 0.474], ["N", 0.3333, 0.5, 0.474], ["N", 0.5, 0.8333, 0.474], ["N", 0.5, 0.3333, 0.474], ["N", 0.6667, 0.6667, 0.474], ["N", 0.8333, 1.0, 0.474], ["N", 0.6667, 0.1667, 0.474], ["N", 0.8333, 0.5, 0.474], ["N", 0.0, 0.8333, 0.474], ["N", 1.0, 0.3333, 0.474], ["Ga", 0.1667, 0.6667, 0.4323], ["Ga", 0.3333, 1.0, 0.4323], ["Ga", 0.1667, 0.1667, 0.4323], ["Ga", 0.3333, 0.5, 0.4323], ["Ga", 0.5, 0.8333, 0.4323], ["Ga", 0.5, 0.3333, 0.4323], ["Ga", 0.6667, 0.6667, 0.4323], ["Ga", 0.8333, 1.0, 0.4323], ["Ga", 0.6667, 0.1667, 0.4323], ["Ga", 0.8333, 0.5, 0.4323], ["Ga", 0.0, 0.8333, 0.4323], ["Ga", 1.0, 0.3333, 0.4323], ["N", 0.0, 0.5, 0.4186], ["N", 0.1667, 0.8333, 0.4186], ["N", 0.0, 0.0, 0.4186], ["N", 0.1667, 0.3333, 0.4186], ["N", 0.3333, 0.6667, 0.4186], ["N", 0.3333, 0.1667, 0.4186], ["N", 0.5, 0.5, 0.4186], ["N", 0.6667, 0.8333, 0.4186], ["N", 0.5, 0.0, 0.4186], ["N", 0.6667, 0.3333, 0.4186], ["N", 0.8333, 0.6667, 0.4186], ["N", 0.8333, 0.1667, 0.4186], ["Ga", 0.0, 0.5, 0.3769], ["Ga", 0.1667, 0.8333, 0.3769], ["Ga", 0.0, 0.0, 0.3769], ["Ga", 0.1667, 0.3333, 0.3769], ["Ga", 0.3333, 0.6667, 0.3769], ["Ga", 0.3333, 0.1667, 0.3769], ["Ga", 0.5, 0.5, 0.3769], ["Ga", 0.6667, 0.8333, 0.3769], ["Ga", 0.5, 0.0, 0.3769], ["Ga", 0.6667, 0.3333, 0.3769], ["Ga", 0.8333, 0.6667, 0.3769], ["Ga", 0.8333, 0.1667, 0.3769], ["N", 0.1667, 0.6667, 0.3632], ["N", 0.3333, 1.0, 0.3632], ["N", 0.1667, 0.1667, 0.3632], ["N", 0.3333, 0.5, 0.3632], ["N", 0.5, 0.8333, 0.3632], ["N", 0.5, 0.3333, 0.3632], ["N", 0.6667, 0.6667, 0.3632], ["N", 0.8333, 1.0, 0.3632], ["N", 0.6667, 0.1667, 0.3632], ["N", 0.8333, 0.5, 0.3632], ["N", 0.0, 0.8333, 0.3632], ["N", 1.0, 0.3333, 0.3632], ["H", 0.3333, 1.0, 0.3415], ["H", 0.1667, 0.1667, 0.3415], ["H", 0.3333, 0.5, 0.3415], ["H", 0.5, 0.8333, 0.3415], ["H", 0.6667, 0.6667, 0.3415], ["H", 0.6667, 0.1667, 0.3415], ["H", 0.8333, 0.5, 0.3415], ["H", 0.0, 0.8333, 0.3415], ["H", 1.0, 0.3333, 0.3415], ["Ga", 0.0088, 0.5068, 0.0001], ["Ga", 0.1736, 0.8361, 0.9992], ["Ga", 0.0025, 0.0028, 0.0027], ["Ga", 0.1687, 0.3346, 0.9999], ["Ga", 0.3382, 0.6673, 0.0034], ["Ga", 0.3301, 0.1692, 0.0004], ["Ga", 0.505, 0.4993, 0.9988], ["Ga", 0.6694, 0.8317, 0.0017], ["Ga", 0.5051, 0.001, 0.9992], ["Ga", 0.6626, 0.3272, 0.9999], ["Ga", 0.8386, 0.675, 0.0003], ["Ga", 0.8378, 0.1733, 0.9991], ["N", 0.1712, 0.6705, 0.015], ["N", 0.3373, 0.0043, 0.0127], ["N", 0.1684, 0.1708, 0.0153], ["N", 0.3369, 0.4984, 0.0136], ["N", 0.5049, 0.8352, 0.0143], ["N", 0.4987, 0.332, 0.014], ["N", 0.6706, 0.6669, 0.0145], ["N", 0.8337, 0.0027, 0.0138], ["N", 0.6703, 0.1672, 0.0142], ["N", 0.8361, 0.5025, 0.0112], ["N", 0.0071, 0.8359, 0.0138], ["N", 0.0049, 0.3391, 0.0135], ["Ga", 0.1668, 0.6673, 0.056], ["Ga", 0.3341, 0.0008, 0.0547], ["Ga", 0.1677, 0.1679, 0.0561], ["Ga", 0.3339, 0.4987, 0.0552], ["Ga", 0.5012, 0.8345, 0.0557], ["Ga", 0.4995, 0.3332, 0.0552], ["Ga", 0.6668, 0.6662, 0.0556], ["Ga", 0.833, 0.0009, 0.0553], ["Ga", 0.6672, 0.1666, 0.0552], ["Ga", 0.8335, 0.5001, 0.0544], ["Ga", 0.0013, 0.8333, 0.0554], ["Ga", 0.0007, 0.3339, 0.0551], ["N", 0.0, 0.5, 0.069], ["N", 0.1667, 0.8333, 0.069], ["N", 0.0, 0.0, 0.069], ["N", 0.1667, 0.3333, 0.069], ["N", 0.3333, 0.6667, 0.069], ["N", 0.3333, 0.1667, 0.069], ["N", 0.5, 0.5, 0.069], ["N", 0.6667, 0.8333, 0.069], ["N", 0.5, 0.0, 0.069], ["N", 0.6667, 0.3333, 0.069], ["N", 0.8333, 0.6667, 0.069], ["N", 0.8333, 0.1667, 0.069], ["Ga", 0.0, 0.5, 0.1108], ["Ga", 0.1667, 0.8333, 0.1108], ["Ga", 0.0, 0.0, 0.1108], ["Ga", 0.1667, 0.3333, 0.1108], ["Ga", 0.3333, 0.6667, 0.1108], ["Ga", 0.3333, 0.1667, 0.1108], ["Ga", 0.5, 0.5, 0.1108], ["Ga", 0.6667, 0.8333, 0.1108], ["Ga", 0.5, 0.0, 0.1108], ["Ga", 0.6667, 0.3333, 0.1108], ["Ga", 0.8333, 0.6667, 0.1108], ["Ga", 0.8333, 0.1667, 0.1108], ["N", 0.1667, 0.6667, 0.1244], ["N", 0.3333, 1.0, 0.1244], ["N", 0.1667, 0.1667, 0.1244], ["N", 0.3333, 0.5, 0.1244], ["N", 0.5, 0.8333, 0.1244], ["N", 0.5, 0.3333, 0.1244], ["N", 0.6667, 0.6667, 0.1244], ["N", 0.8333, 1.0, 0.1244], ["N", 0.6667, 0.1667, 0.1244], ["N", 0.8333, 0.5, 0.1244], ["N", 0.0, 0.8333, 0.1244], ["N", 1.0, 0.3333, 0.1244], ["Ga", 0.1667, 0.6667, 0.1662], ["Ga", 0.3333, 1.0, 0.1662], ["Ga", 0.1667, 0.1667, 0.1662], ["Ga", 0.3333, 0.5, 0.1662], ["Ga", 0.5, 0.8333, 0.1662], ["Ga", 0.5, 0.3333, 0.1662], ["Ga", 0.6667, 0.6667, 0.1662], ["Ga", 0.8333, 1.0, 0.1662], ["Ga", 0.6667, 0.1667, 0.1662], ["Ga", 0.8333, 0.5, 0.1662], ["Ga", 0.0, 0.8333, 0.1662], ["Ga", 1.0, 0.3333, 0.1662], ["N", 0.0, 0.5, 0.1798], ["N", 0.1667, 0.8333, 0.1798], ["N", 0.0, 0.0, 0.1798], ["N", 0.1667, 0.3333, 0.1798], ["N", 0.3333, 0.6667, 0.1798], ["N", 0.3333, 0.1667, 0.1798], ["N", 0.5, 0.5, 0.1798], ["N", 0.6667, 0.8333, 0.1798], ["N", 0.5, 0.0, 0.1798], ["N", 0.6667, 0.3333, 0.1798], ["N", 0.8333, 0.6667, 0.1798], ["N", 0.8333, 0.1667, 0.1798], ["Ga", 0.0, 0.5, 0.2216], ["Ga", 0.1667, 0.8333, 0.2216], ["Ga", 0.0, 0.0, 0.2216], ["Ga", 0.1667, 0.3333, 0.2216], ["Ga", 0.3333, 0.6667, 0.2216], ["Ga", 0.3333, 0.1667, 0.2216], ["Ga", 0.5, 0.5, 0.2216], ["Ga", 0.6667, 0.8333, 0.2216], ["Ga", 0.5, 0.0, 0.2216], ["Ga", 0.6667, 0.3333, 0.2216], ["Ga", 0.8333, 0.6667, 0.2216], ["Ga", 0.8333, 0.1667, 0.2216], ["N", 0.1667, 0.6667, 0.2352], ["N", 0.3333, 1.0, 0.2352], ["N", 0.1667, 0.1667, 0.2352], ["N", 0.3333, 0.5, 0.2352], ["N", 0.5, 0.8333, 0.2352], ["N", 0.5, 0.3333, 0.2352], ["N", 0.6667, 0.6667, 0.2352], ["N", 0.8333, 1.0, 0.2352], ["N", 0.6667, 0.1667, 0.2352], ["N", 0.8333, 0.5, 0.2352], ["N", 0.0, 0.8333, 0.2352], ["N", 1.0, 0.3333, 0.2352], ["H", 0.3333, 1.0, 0.257], ["H", 0.1667, 0.1667, 0.257], ["H", 0.3333, 0.5, 0.257], ["H", 0.5, 0.8333, 0.257], ["H", 0.6667, 0.6667, 0.257], ["H", 0.6667, 0.1667, 0.257], ["H", 0.8333, 0.5, 0.257], ["H", 0.0, 0.8333, 0.257], ["H", 1.0, 0.3333, 0.257], ["O", 0.4724, 0.5033, 0.6377], ["O", 0.6063, 0.4643, 0.7405], ["O", 0.3768, 0.6844, 0.7362], ["O", 0.6329, 0.0039, 0.7386], ["O", 0.0154, 0.0202, 0.9645], ["Si", 0.1275, 0.4964, 0.6569], ["O", 0.953, 0.134, 0.6877], ["O", 0.7474, 0.0981, 0.6374], ["O", 0.1994, 0.8159, 0.9607], ["O", 0.0607, 0.6274, 0.7641], ["O", 0.0356, 0.6992, 0.685], ["Si", 0.355, 0.1177, 0.8664], ["N", 0.1695, 0.8399, 0.6367], ["O", 0.9742, 0.0429, 0.866], ["Si", 0.1482, 0.7955, 0.7743], ["O", 0.862, 0.9067, 0.7582], ["Y", 0.4854, 0.3027, 0.6699], ["Si", 0.9495, 0.0616, 0.774], ["Y", 0.4683, 0.6255, 0.9318], ["O", 0.2527, 0.0287, 0.8411], ["Si", 0.6075, 0.3142, 0.7365], ["O", 0.4592, 0.3645, 0.8033], ["O", 0.6839, 0.6008, 0.8136], ["O", 0.3331, 0.6642, 0.964], ["O", 0.8831, 0.6847, 0.6374], ["O", 0.6727, 0.9233, 0.8423], ["O", 0.0579, 0.4216, 0.7436], ["O", 0.944, 0.3939, 0.7929], ["Si", 0.4815, 0.4065, 0.884], ["Y", 0.4315, 0.8835, 0.7194], ["O", 0.8283, 0.0613, 0.796], ["O", 0.8524, 0.6496, 0.7306], ["Y", 0.5842, 0.2507, 0.8151], ["Si", 0.2058, 0.6813, 0.9493], ["O", 0.5948, 0.0459, 0.803], ["O", 0.5046, 0.2264, 0.7112], ["Y", 0.7846, 0.9626, 0.7162], ["O", 0.542, 0.3423, 0.9081], ["O", 0.6085, 0.9264, 0.6839], ["Si", 0.3674, 0.5728, 0.7608], ["O", 0.1745, 0.3822, 0.6389], ["O", 0.7685, 0.3481, 0.7319], ["O", 0.5644, 0.2322, 0.767], ["Y", 0.992, 0.3552, 0.9295], ["Y", 0.2909, 0.2235, 0.7694], ["O", 0.8479, 0.9192, 0.9202], ["O", 0.6709, 0.7153, 0.7109], ["O", 0.5855, 0.082, 0.9068], ["O", 0.4349, 0.5634, 0.833], ["Y", 0.7904, 0.7021, 0.7721], ["Y", 0.3995, 0.8663, 0.8896], ["Si", 0.0308, 0.6943, 0.6507], ["Si", 0.1426, 0.1544, 0.9493], ["Si", 0.0157, 0.1606, 0.8906], ["O", 0.3437, 0.7379, 0.8538], ["Y", 0.0488, 0.9541, 0.8284], ["O", 0.29, 0.16, 0.9599], ["O", 0.8665, 0.1528, 0.9018], ["O", 0.6742, 0.5153, 0.6852], ["Si", 0.7548, 0.5774, 0.843], ["O", 0.6748, 0.8168, 0.9613], ["N", 0.0922, 0.1061, 0.793], ["Si", 0.6964, 0.5849, 0.7163], ["O", 0.8436, 0.4104, 0.9129], ["O", 0.3239, 0.0301, 0.8959], ["O", 0.8496, 0.1964, 0.9605], ["Si", 0.727, 0.0597, 0.8222], ["N", 0.4651, 0.9442, 0.6369], ["O", 0.562, 0.8204, 0.905], ["O", 0.9109, 0.8899, 0.6832], ["Si", 0.5093, 0.5317, 0.8068], ["Si", 0.9076, 0.3935, 0.8279], ["Si", 0.0057, 0.0484, 0.6678], ["O", 0.2153, 0.8744, 0.7435], ["O", 0.6395, 0.8256, 0.6364], ["Y", 0.6992, 0.0132, 0.9344], ["O", 0.1546, 0.3042, 0.96], ["Y", 0.7196, 0.4879, 0.9351], ["N", 0.7905, 0.4503, 0.8349], ["O", 0.3617, 0.1187, 0.6375], ["O", 0.3079, 0.4107, 0.7487], ["Y", 0.4593, 0.1372, 0.9356], ["O", 0.8467, 0.7069, 0.9602], ["N", 0.795, 0.221, 0.8363], ["O", 0.9657, 0.0315, 0.6346], ["O", 0.0711, 0.4402, 0.6879], ["O", 0.5274, 0.5104, 0.9607], ["N", 0.2509, 0.56, 0.7874], ["Y", 0.7488, 0.8389, 0.8777], ["O", 0.3269, 0.9533, 0.685], ["Y", 0.1307, 0.2965, 0.7165], ["O", 0.5179, 0.0014, 0.9607], ["Y", 0.726, 0.2536, 0.8804], ["O", 0.1652, 0.0953, 0.6738], ["Si", 0.3293, 0.9612, 0.6503], ["O", 0.515, 0.1616, 0.8567], ["O", 0.1714, 0.1269, 0.7319], ["Y", 0.756, 0.1806, 0.7637], ["Y", 0.1349, 0.9435, 0.7073], ["O", 0.1124, 0.1412, 0.9156], ["O", 0.3592, 0.269, 0.8678], ["O", 0.0169, 0.8055, 0.7892], ["O", 0.3036, 0.6058, 0.6588], ["Si", 0.7826, 0.7867, 0.941], ["Si", 0.3368, 0.4761, 0.6563], ["O", 0.6299, 0.3072, 0.9618], ["Y", 0.4188, 0.7714, 0.8104], ["O", 0.3354, 0.3933, 0.6838], ["Si", 0.6155, 0.9563, 0.6501], ["O", 0.0591, 0.5383, 0.9603], ["O", 0.1038, 0.3307, 0.8876], ["O", 0.6226, 0.5095, 0.8655], ["O", 0.2746, 0.8354, 0.7956], ["O", 0.2407, 0.6766, 0.9159], ["O", 0.4078, 0.4934, 0.8944], ["O", 0.6906, 0.665, 0.9171], ["N", 0.5254, 0.635, 0.7785], ["O", 0.9324, 0.1506, 0.7472], ["Si", 0.0909, 0.4991, 0.7745], ["O", 0.639, 0.3522, 0.638], ["Y", 0.9713, 0.5308, 0.7187], ["Y", 0.7269, 0.7154, 0.6631], ["Y", 0.2495, 0.5087, 0.859], ["O", 0.0526, 0.4752, 0.8439], ["O", 0.8583, 0.7401, 0.8525], ["N", 0.032, 0.5455, 0.638]]}, "definitions": "The barrier for holes is the channel's valence edge less the insulator's, and that for electrons is the insulator's conduction edge less the channel's. By our own rule, the glass's valence edge passes over one filled level for every 20 anions, which in oxides usually puts it 0.2 to 0.7 eV under the highest, and with nitrogen can put it further. Its conduction edge passes over up to as many empty levels that are spread over fewer than ten atoms.", "run_times": ["r²SCAN and HSE06 on the channel's crystal (4 atoms): 11 s on 16 vCPUs (Intel Xeon).", "melt, quench and vibrations of the glass with PET-MAD, 6 runs (112 atoms): 2,660 to 3,033 s each on 4 vCPUs (AMD EPYC).", "r²SCAN relaxation of the glass in the DFT code, 6 runs (112 atoms): 192 to 630 s each on 16 vCPUs (AMD EPYC, Intel Xeon).", "levels of the glass in the DFT code, once with HSE06 and twice with dielectric-dependent PBE0, 6 runs (112 atoms): 183 to 418 s each on 16 vCPUs (AMD EPYC, Intel Xeon).", "melt and quench of the insulator on the channel with PET-MAD, 10 runs (294 atoms): 1,154 to 3,158 s each on 16 vCPUs (AMD EPYC, Intel Xeon).", "r²SCAN relaxation of the stack in the DFT code, 10 runs (384 atoms): 391 to 942 s each on 16 vCPUs (AMD EPYC, Intel Xeon)."]}